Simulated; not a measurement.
{"formula": "BiIrS", "space_group": "Pca2_1", "property": "orbital make-up of the electronic states", "method": {"name": "r²SCAN, with Löwdin's projections of the states", "program": "our DFT code", "known_error": "In our tests on 61 crystals, our DFT code and VASP agreed within 0.05 eV on a centre and 1 point on a share nine times in ten, but another choice of orbitals often changes a share by 10 to 60% of itself, and typically moves a centre by 0.1 eV, or by 0.3 for an early metal's d and 0.7 for a metal's p."}, "notes": ["Our DFT code projects the states on free atoms' orbitals, made orthogonal by Löwdin's method, and our own script averages over energy, so counts and shares are approximate.", "A shell's centre is the mean energy of the middle 80% of its filled states, over all its element's atoms, and its marks are the means around their 10% and 90% points. Its count includes its share of the bonds, so a formally empty shell has one too.", "Energies are from the valence-band top, and states are counted down to −12 eV, or −17 for Bi 6s, Bi 6p and S 3p. A shell may have gaps between its marks, so its centre is a mean and needn't be a level. Weight in a distant band can pull a mark far out, and the centre too.", "The shares of the highest filled and the lowest empty state are means over any states that are degenerate with them. Those within 0.3 eV can differ, since a flatter band nearby can outweigh that state.", "The rest of the states lies in shells that aren't named, such as most elements' outer s, or in no orbital, as between the atoms. Most metals' empty p shells aren't projected on, so their neighbours' counts and shares take in part of that weight.", "These states are calculated without spin–orbit coupling, which would split Bi 6p and Ir 5d."], "caution": "The crystal's structure or ground state is in some doubt; see the notes after the results.", "values": {"filled_shells": {"Bi 6s": {"electrons_per_atom": 1.8, "centre_eV": -10.9, "lower_mark_eV": -13.1, "upper_mark_eV": -6.4}, "Bi 6p": {"electrons_per_atom": 3.0, "centre_eV": -3.39, "lower_mark_eV": null, "upper_mark_eV": -0.7}, "Ir 5d": {"electrons_per_atom": 8.0, "centre_eV": -2.47, "lower_mark_eV": -5.3, "upper_mark_eV": -0.9}, "S 3p": {"electrons_per_atom": 4.4, "centre_eV": -4.32, "lower_mark_eV": -6.4, "upper_mark_eV": -1.0}}, "shares_within_0.3_eV_of_the_valence_band_top_percent": {"Ir 5d": 35, "Bi 6p": 30, "S 3p": 28, "Bi 6s": 1, "the rest": 6}, "shares_within_0.3_eV_of_the_conduction_band_bottom_percent": {"Ir 5d": 48, "S 3p": 19, "Bi 6p": 13, "Bi 6s": 8, "the rest": 12}, "shares_of_the_highest_filled_state_percent": {"Bi 6p": 34, "S 3p": 33, "Ir 5d": 27, "the rest": 6}, "shares_of_the_lowest_empty_state_percent": {"S 3p": 37, "Ir 5d": 29, "Bi 6p": 20, "Bi 6s": 5, "the rest": 9}}, "structure": {"cell": {"a": 6.198, "b": 6.178, "c": 6.202}, "sites": [["Bi", "4a", 0.1243, 0.1339, 0], ["Ir", "4a", 0.0189, 0.7222, 0.1188], ["S", "4a", 0.1194, 0.6218, 0.7451]], "relaxed_in": "r²SCAN", "starting_structure": "a calculated one from the Alexandria database"}, "ground_state": {"method": "r²SCAN", "program": "our DFT code", "energy_above_hull_meV_per_atom": 18, "magnetic_order": "none"}, "notes_on_the_results": {"notes": ["Part of Bi 6p lies far down, among the s bands, which pull its lower mark down to −8.1 eV, so that isn't given as a value.", "The remaining notes are on the crystal's structure and ground state.", "The crystal lies 18 meV per atom above another structure of this formula, one from the Materials Project in space group P2_13.", "Spin–orbit coupling narrows the gap in r²SCAN little, if at all. In our tests on such compounds of Pb, Bi or Po, that gap was typically 20 to 30% narrower than HSE06's, which may itself be too wide."]}, "run_times": {"this_property": ["Our DFT code, r²SCAN single point with density of states (12 atoms, 5×5×5 k-mesh, 9×9×9 k-mesh for the density of states): 44 s on 16 vCPUs (AMD EPYC)."]}}